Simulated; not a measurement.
{"formula": "ScInSe2", "space_group": "R3m", "property": "point defect", "of": {"defect": "Pr on In's site"}, "method": {"name": "r²SCAN+rVV10 supercell at one k-point, searched from several starting structures in PBEsol, corrected for its size, and set against HSE06's band edges, with the 4f electrons of Pr held in the core, as many as Pr³⁺ has", "program": "VASP 6.6.1, with our DFT code for the band edges and the permittivity, and pydefect 0.10.1 for the correction", "known_error": "This sort of defect wasn't checked systematically, but donors' levels deeper than 0.1 eV were 0.4 eV from measured ones on average, and anion vacancies' 0.6 eV; any level at which the 4f shell of Pr gains or loses an electron is missing, and so is any charge that needs one; formation energies were 0.5 eV off for Schottky and Frenkel pairs, nearly all in halides, and a like calculation of neutral oxygen vacancies was 0.8 eV off; those tests had no host whose gap r²SCAN closes."}, "caution": "Some of these results are doubtful; see the notes after them.", "structure": {"cell": {"a": 3.869, "c": 23.192}, "sites": [["Sc", "3a", 0, 0, 0], ["In", "3a", 0, 0, 0.168], ["Se", "3a", 0, 0, 0.3999], ["Se", "3a", 0, 0, 0.6007]], "relaxed_in": "r²SCAN+rVV10", "starting_structure": "a calculated one from the Alexandria database"}, "values": {"host_band_gap_eV": 0.4, "stable_charges": [2, 0], "further_charges_may_be_stable": true, "transition_levels": [{"charges": "+2/0", "above_valence_band_eV": 0.02, "below_conduction_band_eV": 0.38}], "formation_energy_with_fermi_level_at_valence_band_top_eV": {"+2": 1.24, "0": 1.28}, "formation_energy_with_fermi_level_in_mid_gap_eV": 1.28, "growth_for_these_energies": {"favours_the_defect": "most", "chemical_potentials_from_elements_at_0_K_eV": {"Pr": -3.7, "In": 0.0}, "in_equilibrium_with": ["the phases into which the crystal would decompose, in its place", "elemental In", "solid InSe from the Materials Project", "solid Sc₂Se₃ from the Materials Project", "solid PrScSe₃ (structure by analogy)"]}}, "ground_state": {"method": "r²SCAN+rVV10", "program": "our DFT code", "energy_above_hull_meV_per_atom": 46, "magnetic_order": "none"}, "notes_on_the_results": {"notes": ["Charges from +2 to 0 were calculated, in a supercell of 48 atoms whose images lie 11.2 Å apart. There, at one mean-value k-point, away from Γ, VASP relaxed eleven defect structures with PBEsol, and then, with r²SCAN+rVV10, the best at each charge that the defect held. A relaxation stops, often at its first step in the second functional, once it is predicted to gain under 4 meV more in the first or 8 meV in the second, and that gain is counted. One that runs out of steps may have up to 50 meV left. The size correction (after Kumagai and Oba) uses a static permittivity of 31 to 83 by axis. That permittivity may not be converged.", "Aligned by the mean electrostatic potential, HSE06's valence-band top lies 0.08 eV below r²SCAN+rVV10's, and its conduction-band bottom 0.24 eV above r²SCAN+rVV10's, whose gap is 0.08 eV with the supercell's settings. Unless it is said below, a deep level stays put while those edges move, so its depth changes by that edge's shift.", "The level (+2/0) takes more than one electron at once, and there the charge +1 lies at most 0.02 eV higher (which is what a free hole adds to the charge of 0), so the size of any negative U isn't known.", "At a charge of +2, it has 6 Se at 3.01 to 3.12 Å, 1 Sc at 3.84 Å and 3 In at 4.01 to 4.07 Å, where In had 6 Se at 3.21 to 3.24 Å, 6 In at 3.87 Å and 1 Sc at 3.90 Å (of which 3 In are now 4.08 to 4.15 Å away). At a charge of 0, it has 6 Se at 3.02 to 3.16 Å, 3 In at 3.53 to 3.90 Å and 1 Sc at 3.83 Å, where In had 6 Se at 3.21 to 3.24 Å, 6 In at 3.87 Å and 1 Sc at 3.90 Å (of which 3 In are now 4.15 to 4.59 Å away).", "These energies put the crystal 46 meV per atom above its competing phases of other formulas, so it is taken as level with them, which narrows the chemical potentials' range or fixes them.", "The 4f electrons of Pr are held in the core, so any band edge, level or trapping that they would bring is left out. No run was made at a negative charge, since the search stops where PBEsol shows no level of the defect's own for more electrons, so such a state isn't ruled out. That near the valence-band top, and at so high a charge, (+2/0) may not lie in the gap at all, given the error of the correction for the cell's size.", "The level (+2/0) lies inside r²SCAN's own valence band, and would leave the gap if it moved with that edge to HSE06's. Only the nearest neighbours are listed, so longer bonds may be left out.", "The remaining notes are on the crystal's structure and ground state.", "Another structure of this formula, one built by analogy with a form of TlScSe₂, in space group R-3m, lies 10 meV per atom below the crystal.", "In r²SCAN+rVV10, a gap as narrow as this crystal's is often half the real one, or less."]}, "run_times": {"this_property": ["Our DFT code, r²SCAN single point, 3 runs (4 atoms): from 7 s (100 k-points) to 36 s (2,646 k-points) on 4 vCPUs (AMD EPYC), summing to 52 s.", "Our DFT code, r²SCAN single point with band energies, 3 runs (4 atoms, 256 k-points): from 11 s (bands at 19 k-points) to 20 s (bands at 151 k-points) on 4 vCPUs (AMD EPYC), summing to 43 s.", "Our DFT code, HSE06 single point with band energies (4 atoms, 196 k-points, bands at 2 k-points): 53 s on 16 vCPUs (AMD EPYC).", "Our DFT code, r²SCAN single point with band energies (4 atoms, 256 k-points, bands at 4 k-points): 7 s on 4 vCPUs (AMD EPYC).", "Our DFT code, r²SCAN DFPT Γ-point phonons, permittivity and Born charges with their ground state (4 atoms, 256 k-points, 500-point k-mesh for the density and further k-points of its own for the field's response): 35 s on 16 vCPUs (AMD EPYC).", "Our DFT code, r²SCAN DFPT Γ-point phonons with their ground state (4 atoms, 1,323 k-points): 27 s on 16 vCPUs (AMD EPYC).", "pydefect, finite-size charge corrections, 7 runs: 2 to 3 s each on 4 vCPUs, summing to 16 s.", "Its runs, timed or not, include those on the perfect crystal, and any on an element, but not those behind its hull of competing phases."]}}